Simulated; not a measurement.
{"formula": "Ca8Rh3Au2", "space_group": "Cmmm", "property": "electric field gradients and quadrupole couplings", "method": {"name": "r²SCAN", "program": "dft", "known_error": "These runs use's own PAW data, which differ from the ground state's."}, "notes": ["The gradients are for atoms at rest. Vzz is the tensor's principal value of largest size. A coupling is the size of eQVzz/h, for the isotope's tabulated quadrupole moment Q (Stone, IAEA, INDC(NDS)-0833, 2021). A site's number counts its element's sites in the structure's order.", "Spin–orbit coupling is left out, which can move the gradients at and beside Au. In our tests it moved some heavy elements' by next to nothing, and Bi's in Bi₂Se₃ by over half."], "caution": "Some of these results are doubtful; see the notes after them.", "structure": {"cell": {"a": 9.831, "b": 14.145, "c": 4.936}, "sites": [["Ca", "4i", 0, 0.1174, 0], ["Ca", "4i", 0, 0.3826, 0], ["Ca", "8q", 0.2475, 0.3832, 0.5], ["Rh", "2c", 0.5, 0, 0.5], ["Rh", "4g", 0.2538, 0, 0], ["Au", "4j", 0, 0.2502, 0.5]], "relaxed_in": "r²SCAN", "starting_structure": "a calculated one from the Alexandria database"}, "values": {"sites": {"Ca1": {"Vzz_1e21_V_per_m2": 1.25, "asymmetry": 0.71, "isotope": "43Ca", "quadrupole_coupling_size_MHz": 1.24, "highest_NQR_line_MHz": 0.25}, "Ca2": {"Vzz_1e21_V_per_m2": -1.07, "asymmetry": 0.75, "isotope": "43Ca", "quadrupole_coupling_size_MHz": 1.06, "highest_NQR_line_MHz": 0.213}, "Ca3": {"Vzz_1e21_V_per_m2": -1.09, "asymmetry": 1.0, "isotope": "43Ca", "quadrupole_coupling_size_MHz": 1.08, "highest_NQR_line_MHz": 0.206}, "Rh1": {"Vzz_1e21_V_per_m2": 2.63, "asymmetry": 0.45}, "Rh2": {"Vzz_1e21_V_per_m2": 2.02, "asymmetry": 0.02}, "Au": {"Vzz_1e21_V_per_m2": -4.24, "asymmetry": 0.04, "Vzz_axis": "along b", "isotope": "197Au", "quadrupole_coupling_size_MHz": 56.0, "highest_NQR_line_MHz": 28.0}}}, "ground_state": {"method": "r²SCAN", "program": "dft", "energy_above_hull_meV_per_atom": 57, "magnetic_order": "none"}, "notes_on_the_results": {"notes": ["At Au, a coarser mesh of k-points changes the gradient by 14%.", "By Löwdin's projections in the DFT code, Au's d orbitals hold 9.71 electrons, and dxy + dx²−y² − (dxz + dyz)/2 − dz² is +0.01, with z along the axis of Vzz. These counts move charge from anions to cations, so they compare only between sites with like neighbours, and to about 0.03 electron. A positive imbalance makes Vzz more positive, but uneven p orbitals, which aren't counted, often outweigh it.", "The gradient at Au is less sure than the known error says. Those of linear gold(I) were 11 to 38% too small, and those of square-planar gold(III) up to 1.9 mm/s off, most of all where the measured one is near zero.", "At Ca1, Ca2, Ca3, Rh1 and Rh2, a coarser mesh of k-points may change the gradient by up to a quarter, or by 0.04 × 10²¹ V/m² where it is small.", "Where the asymmetry is near 1, Vzz's sign and axis say little."]}, "run_times": {"this_property": ["r²SCAN single point with electric field gradients (13 atoms, 600 k-points): 2.8 min on 4 vCPUs (Intel Xeon).", "r²SCAN single point with electric field gradients on a coarser k-mesh as a check (13 atoms, 250 k-points): 50 s on 4 vCPUs (Intel Xeon).", "r²SCAN single point (13 atoms, 250 k-points): 10 s on 16 vCPUs (AMD EPYC).", "Together these used 17 vCPU-minutes."]}}